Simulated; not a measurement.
{"formula": "C3H6N8Na2O4", "space_group": "P-1", "property": "relaxed structure and formation energy", "method": {"name": "r²SCAN+rVV10", "program": "dft", "known_error": "On molecular and organic crystals with hydrogen in our tests, none with a Hubbard U, it put 14 formation energies 0.1 eV per atom below their measured enthalpies, and made volumes 5% too small, on average. Its competing phases and elements may have used any of our builds. Put on one zero, their energies agreed within 0.13 meV per atom in nine of ten, but about one magnetic run in fifty ended in another state."}, "notes": ["The hull is built from a list of measured and predicted phases of these elements, in the same method. Most of those were relaxed by a learned potential and then loosely by DFT, which in a few left the potential's cell as it was.", "The formation energy leaves out zero-point energy, which matters with so much hydrogen.", "An organic compound can lie far above the hull and still keep, since its bonds change only over high barriers.", "The groups are judged by their atoms' distances, and leave out bonds to metals.", "A label such as Na1 counts that element's sites, in the structure's order.", "The formation energy is relative to bcc Na, graphite, O₂ molecules, N₂ molecules and H₂ molecules.", "Our list of phases has no other structure of this formula, so none was compared.", "The gap in r²SCAN+rVV10 is typically 20 to 30% too narrow, by our tests."], "structure": {"cell": {"a": 6.444, "b": 8.655, "c": 9.048, "alpha": 103.14, "beta": 91.44, "gamma": 105.41}, "sites": [["Na", "2i", 0.0792, 0.2111, 0.0638], ["Na", "2i", 0.4181, 0.2713, 0.375], ["C", "2i", 0.1864, 0.0654, 0.718], ["C", "2i", 0.2177, 0.956, 0.5754], ["C", "2i", 0.2462, 0.2445, 0.7365], ["O", "2i", 0.1085, 0.0063, 0.8226], ["O", "2i", 0.1433, 0.3868, 0.3019], ["O", "2i", 0.2607, 0.7776, 0.0335], ["O", "2i", 0.3838, 0.1242, 0.1242], ["N", "2i", 0.1894, 0.7939, 0.5629], ["N", "2i", 0.2243, 0.7341, 0.4209], ["N", "2i", 0.227, 0.3455, 0.869], ["N", "2i", 0.2698, -0.0041, 0.4435], ["N", "2i", 0.2721, 0.8546, 0.3494], ["N", "2i", 0.289, 0.4945, 0.8457], ["N", "2i", 0.3195, 0.331, 0.6335], ["N", "2i", 0.3443, 0.4869, 0.7039], ["H", "2i", 0.0128, 0.3399, 0.3483], ["H", "2i", 0.1739, 0.5069, 0.3379], ["H", "2i", 0.2663, 0.6659, 0.9757], ["H", "2i", 0.2699, 0.784, 0.1436], ["H", "2i", 0.3391, 0.0045, 0.0908], ["H", "2i", 0.5016, 0.1576, 0.0619]], "relaxed_in": "r²SCAN+rVV10", "before_relaxation": {"source": "a measured one from the Crystallography Open Database", "space_group": "P-1", "cell": {"a": 6.595, "b": 8.713, "c": 9.161, "alpha": 102.33, "beta": 90.26, "gamma": 105.15}, "sites": [["Na", "2i", 0.0761, 0.2161, 0.0655], ["Na", "2i", 0.4145, 0.2744, 0.375], ["C", "2i", 0.1874, 0.0647, 0.7156], ["C", "2i", 0.2188, 0.9576, 0.5737], ["C", "2i", 0.2479, 0.2434, 0.7339], ["O", "2i", 0.1112, 0.005, 0.8198], ["O", "2i", 0.1399, 0.3891, 0.3003], ["O", "2i", 0.2599, 0.7739, 0.0305], ["O", "2i", 0.376, 0.1282, 0.1267], ["N", "2i", 0.1902, 0.7967, 0.5614], ["N", "2i", 0.2239, 0.7398, 0.419], ["N", "2i", 0.228, 0.3401, 0.8656], ["N", "2i", 0.2693, 0.0013, 0.4436], ["N", "2i", 0.271, 0.8614, 0.3486], ["N", "2i", 0.2934, 0.4906, 0.8433], ["N", "2i", 0.3235, 0.3302, 0.6322], ["N", "2i", 0.3505, 0.4854, 0.7033], ["H", "2i", 0.0364, 0.358, 0.35], ["H", "2i", 0.1662, 0.4907, 0.3308], ["H", "2i", 0.2571, 0.6783, 0.9865], ["H", "2i", 0.264, 0.776, 0.1226], ["H", "2i", 0.3541, 0.0272, 0.118], ["H", "2i", 0.4594, 0.1449, 0.0593]]}}, "values": {"formation_energy_eV_per_atom": -0.538, "energy_above_hull_meV_per_atom": 222, "cohesive_energy_eV_per_atom": 4.41, "band_gap_eV": 3.3, "gap_is_direct": false, "least_direct_gap_eV": 3.34, "density_g_per_cm3": 1.86, "volume_Å3_per_atom": 10.26, "magnetic_order": "none", "covalent_groups_of_non_metals_per_formula_unit": {"C3N8O": 1, "H2O": 3}, "dimensions_of_bonding": 3, "is_polar": false, "nearest_neighbours_Å": {"O–H": 0.97, "C–O": 1.23, "N–N": 1.31, "C–N": 1.34, "Na–O": 2.29}, "neighbours": {"Na1": "5 O at 2.29 to 2.53 Å and 1 N at 2.41 Å [NaO₅N octahedron, uneven bonds, angles 68 to 113°]", "Na2": "2 O at 2.31 and 2.40 Å and 5 N at 2.42 to 2.93 Å [1 more N at 3.25 Å]", "C1": "1 O at 1.23 Å and 2 C at 1.46 and 1.47 Å", "C2 and C3": "2 N at 1.34 Å and 1 C at 1.46 to 1.47 Å", "O1": "1 C at 1.23 Å and 2 Na at 2.41 and 2.53 Å", "O2 and O4": "2 H at 0.97 to 0.98 Å (104 to 106° apart) and 2 Na at 2.29 to 2.40 Å (Na–O–Na 92°)", "O3": "2 H at 0.98 and 1.00 Å (110° apart) and 1 Na at 2.37 Å", "N1 and N4": "1 N at 1.32 to 1.33 Å, 1 C at 1.34 Å (N–N–C 105°) and 1 Na at 2.54 to 2.80 Å", "N2": "2 N at 1.32 Å (109° apart) and 1 Na at 2.93 Å", "N3 and N7": "1 N at 1.31 to 1.32 Å, 1 C at 1.34 Å (N–N–C 105°) and 1 Na at 2.41 to 2.42 Å", "N5 and N6": "2 N at 1.31 to 1.33 Å (110° apart)", "N8": "2 N at 1.32 and 1.33 Å (109° apart) and 1 Na at 2.50 Å", "H1, H2 and H4": "1 O at 0.98 Å, facing 1 N at 1.82 to 1.87 Å (O–H···N 163 to 176°)", "H3": "1 O at 1.00 Å, facing 1 N at 1.71 Å (O–H···N 168°)", "H5 and H6": "1 O at 0.97 to 0.98 Å, facing 1 O at 1.80 to 1.84 Å (O–H···O 173 to 178°)"}, "shortest_distances_of_other_pairs_Å": {"Na–Na": 3.37}, "lowest_mixture_of_other_formulas": [{"formula": "NH4CH2O2N", "space_group": "Ibam", "share_of_atoms": 0.478, "formation_energy_eV_per_atom": -0.731, "structure_is_from": "the Materials Project"}, {"formula": "NaCON", "space_group": "R-3c", "share_of_atoms": 0.348, "formation_energy_eV_per_atom": -1.156, "structure_is_from": "our own calculations"}, {"formula": "N2", "space_group": "P4_2/mnm", "share_of_atoms": 0.174, "formation_energy_eV_per_atom": -0.047, "structure_is_from": "the Materials Project"}], "energy_above_that_mixture_meV_per_atom": 222}, "measured": ["Measured at 153 K: a = 6.595 Å, b = 8.713 Å, c = 9.161 Å, α = 102.33°, β = 90.26° and γ = 105.15° (Li et al., New Journal of Chemistry, 2022; COD 7061189). The relaxed volume is 4.8% smaller. In the measured cell, the relaxed fractional coordinates put every atom but H within 0.08 Å of its measured place, and every H within 0.29 Å. A measured place of H is often rough, above all where it was found with X-rays, which hardly see H and put it too near the atom that it is bonded to.", "Measured: volume 10.77 Å³/atom (153 K, diffraction)."], "notes_on_the_results": {"notes": ["DFT reaches this structure both by itself and after a learned potential has taken the relaxation's first steps. No distortion of lower symmetry was looked for, except any that an order of spins or orbitals brings, so the crystal may be unstable against one.", "Through its 5 O and 1 N, Na1 shares edges with 2 Na. Through its 2 O and 5 N, Na2 shares an edge with 1 Na. That count leaves out C.", "The relaxed crystal is itself among the listed phases, and the Materials Project or the COD lists a sample in its space group.", "No moments survive from a start with parallel spins.", "The band gap is indirect, from a point near k = (0.29, 0.38, −0.46) to the zone-boundary point k = (0.5, −0.5, 0). The least direct gap lies at the zone-boundary point k = (0.5, −0.5, 0). Here k is in the reciprocal axes of the conventional cell."]}, "run_times": {"relaxation_and_ground_state": ["The learned potential PET-MAD, first guess at the structure, which DFT may not use (46 atoms): 27 s on 4 vCPUs (Intel Xeon).", "r²SCAN+rVV10 single point, 3 runs (46 atoms): from 13 s (24 k-points, spin-polarised) to 22 s (80 k-points) on 16 vCPUs (AMD EPYC), summing to 50 s.", "r²SCAN+rVV10 relaxation, 2 runs (46 atoms): 20 s (12 k-points, 10 steps) and 25 s (24 k-points, 12 steps) on 16 vCPUs (AMD EPYC).", "r²SCAN+rVV10 single point with band energies, 2 runs (46 atoms, 24 k-points): 17 s (bands at 85 k-points) and 17 s (bands at 47 k-points) on 16 vCPUs (AMD EPYC).", "Together these used 36 vCPU-minutes."]}}